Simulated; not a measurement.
{"formula": "Ba2H2Se", "space_group": "P-3m1", "property": "phonon spectrum", "method": {"name": "harmonic phonons by finite displacements in r²SCAN+rVV10", "program": "The DFT code for the forces and phonopy 4.13 for the interpolation, with our own scripts for the force constants and sums", "known_error": "In our tests of r²SCAN on insulators without moments, the highest optical frequency at Γ, without any longitudinal shift, was typically 1.3% from the measured one (91 crystals) and the entropy at 298 K 1.2% (62), with nine in ten within about 6 and 4%, but one soft polar mode was 30% too low."}, "notes": ["The force constants are from frozen waves at 8 distinct wavevectors, on a superlattice that is at least 14 Å across.", "The LO–TO splitting is from Born charges and ε∞ found by perturbation theory with r²SCAN.", "The optical frequencies at Γ are without the shift of the longitudinal modes.", "The sums over the modes are given whether or not the crystal survives to each temperature, and leave out anharmonicity and thermal expansion.", "An instability between the calculated wavevectors could be missed, as could a weak one to a uniform strain.", "The Debye temperature is that of a Debye spectrum with the same mean frequency, and can lie far from the usual one, which rests on the sound waves.", "The dispersion's lines are in the reciprocal axes of the conventional cell, and run from Γ up to the wave that doubles the primitive cell. A point with * is interpolated, which is least sure for the lowest branches, and can make a real mode imaginary. At ζ = 0 the longitudinal modes have their shift for that direction.", "The remaining notes are on the crystal's structure and ground state.", "The gap in r²SCAN+rVV10 is typically 20 to 30% too narrow, by our tests."], "structure": {"cell": {"a": 4.565, "c": 7.487}, "sites": [["Ba", "2d", "1/3", "2/3", 0.2585], ["H", "2d", "1/3", "2/3", 0.6194], ["Se", "1a", 0, 0, 0]], "relaxed_in": "r²SCAN+rVV10", "starting_structure": "a calculated one from the Alexandria database"}, "values": {"has_imaginary_modes": false, "highest_frequency_cm-1": 913, "optical_frequencies_at_gamma_cm-1": [72, 72, 117, 117, 131, 136, 586, 586, 647, 647, 736, 768], "highest_longitudinal_frequency_at_gamma_cm-1": 913, "frequencies_at_zone_boundary_cm-1": {"A": [38, 38, 60, 60, 72, 92, 118, 118, 175, 594, 594, 640, 640, 766, 911], "L": [54, 59, 80, 84, 96, 119, 123, 124, 131, 551, 643, 661, 668, 770, 784], "M": [65, 68, 81, 82, 89, 117, 120, 122, 133, 552, 622, 668, 668, 758, 805]}, "dispersion_cm-1": {"(ζ, 0, 0)": {"ζ = 0": [0, 0, 0, 72, 72, 117, 131, 136, 143, 586, 647, 647, 736, 748, 768], "ζ = 1/8*": [22, 23, 38, 73, 77, 118, 126, 133, 143, 582, 642, 649, 729, 744, 777], "ζ = 1/4": [41, 46, 72, 74, 86, 115, 119, 126, 141, 567, 633, 659, 701, 754, 787], "ζ = 3/8*": [56, 65, 73, 89, 91, 109, 120, 123, 137, 554, 626, 667, 677, 758, 798], "ζ = 1/2": [65, 68, 81, 82, 89, 117, 120, 122, 133, 552, 622, 668, 668, 758, 805]}, "(ζ, ζ, 0)": {"ζ = 0": [0, 0, 0, 72, 72, 117, 131, 136, 143, 586, 647, 647, 736, 748, 768], "ζ = 1/6*": [44, 58, 75, 81, 84, 112, 120, 125, 139, 568, 639, 643, 705, 760, 782], "ζ = 1/4": [61, 78, 81, 86, 95, 108, 120, 124, 132, 551, 637, 640, 702, 772, 775], "ζ = 1/3*": [73, 77, 77, 96, 96, 112, 119, 126, 126, 545, 638, 638, 711, 771, 771], "ζ = 1/2": [65, 68, 81, 82, 89, 117, 120, 122, 133, 552, 622, 668, 668, 758, 805]}, "(0, 0, ζ)": {"ζ = 0": [0, 0, 0, 72, 72, 117, 117, 131, 167, 586, 586, 647, 647, 768, 913], "ζ = 1/8*": [12, 12, 21, 71, 71, 117, 117, 126, 168, 587, 587, 646, 646, 767, 913], "ζ = 1/4*": [24, 24, 41, 68, 68, 116, 117, 117, 171, 589, 589, 644, 644, 767, 912], "ζ = 3/8*": [34, 34, 60, 63, 63, 102, 118, 118, 174, 592, 592, 642, 642, 766, 911], "ζ = 1/2": [38, 38, 60, 60, 72, 92, 118, 118, 175, 594, 594, 640, 640, 766, 911]}}, "density_of_states": {"bin_width_cm-1": 50, "percent_of_modes": [4, 29, 26, 0, 0, 0, 0, 0, 0, 0, 1, 6, 11, 8, 1, 11, 1, 0, 0]}, "mean_frequency_cm-1": 329, "mean_frequency_by_element_cm-1": {"Ba": 87, "H": 680, "Se": 113}, "debye_temperature_of_the_mean_frequency_K": 631, "widest_gap_cm-1": 368, "branch_groups": [{"branches": 9, "range_cm-1": [0, 175], "kinetic_energy_percent": {"Ba": 67, "Se": 33}}, {"branches": 6, "range_cm-1": [543, 913], "kinetic_energy_percent": {"H": 100}}], "zero_point_energy_meV_per_atom": 61.2, "vibrational_free_energy_meV_per_atom": {"50 K": 60, "100 K": 56, "200 K": 37, "298 K": 11, "600 K": -107, "1000 K": -318}, "vibrational_entropy_J_per_K_mol_atoms": {"50 K": 4.9, "100 K": 12.5, "200 K": 22.5, "298 K": 29.5, "600 K": 44.4, "1000 K": 56.4}, "isochoric_heat_capacity_J_per_K_mol_atoms": {"50 K": 8.5, "100 K": 12.8, "200 K": 16.3, "298 K": 19.1, "600 K": 22.9, "1000 K": 24.1}, "isochoric_specific_heat_at_298_K_J_per_g_K": 0.268, "mean_on_site_force_constant_N_per_m": {"Ba": 72, "H": 28, "Se": 65}, "rms_displacement_along_one_axis_at_298_K_Å": {"Ba": 0.106, "H": 0.181, "Se": 0.109}, "rms_displacement_along_one_axis_at_0_K_Å": {"Ba": 0.04, "H": 0.16, "Se": 0.046}, "rms_displacement_by_axis_at_298_K_Å": {"Ba": {"c": 0.103, "perpendicular to c": 0.107}, "H": {"c": 0.172, "perpendicular to c": 0.186}, "Se": {"c": 0.109, "perpendicular to c": 0.109}}}, "ground_state": {"method": "r²SCAN+rVV10", "program": "dft", "energy_above_hull_meV_per_atom": 40, "magnetic_order": "none"}, "notes_on_the_results": {"notes": ["The zone's boundary is listed only where a wave doubles the cell. The softest mode there has 73% of its kinetic energy on Ba and 26% on Se, and moves the atoms mostly perpendicular to c. Se moves furthest."]}, "run_times": {"this_property": ["r²SCAN+rVV10 single point, 7 runs (5 atoms, 288 k-points): 4 to 12 s each on 4 vCPUs (AMD EPYC), summing to 73 s.", "r²SCAN+rVV10 single point, 34 runs: from 8 s (10 atoms, 144 k-points) to 68 s (20 atoms, 72 k-points) on 16 vCPUs, summing to 11 min.", "r²SCAN DFPT permittivity and Born charges with their ground state (5 atoms, 144 k-points, further k-points of its own for the field's response): 8 s on 4 vCPUs (AMD EPYC).", "phonopy, phonon spectrum and thermal properties from given force constants (5 atoms): 1 s on 4 vCPUs (AMD EPYC).", "phonopy, phonon density of states from given force constants (5 atoms): 1 s on 4 vCPUs (AMD EPYC).", "phonopy, phonon dispersion from given force constants (5 atoms): 1 s on 4 vCPUs (AMD EPYC).", "Together these used 3.2 vCPU-hours."]}}